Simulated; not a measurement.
{"formula": "Ba3P4O13", "space_group": "P-1", "property": "Seebeck coefficient against doping and temperature", "of": {"carriers": "holes"}, "method": {"name": "Boltzmann equation at a constant relaxation time, on HSE06's bands with spin–orbit coupling, as our own script fitted them to its levels and r²SCAN's", "program": "The DFT code and BoltzTraP2 26.3.1", "known_error": "In our only tests with gaps over 1 eV in r²SCAN, on three oxides and TiCoSb, whose gaps reach 2.2 eV, it fell short of all 14 measured coefficients, typically by a third. Our checks add no k-points between the lines that a note describes, so a value can occasionally be off by several times what they show, above all where many bands cross near an edge, as in a supercell."}, "notes": ["Each mass is that of one parabolic band with as many holes and the same conductivity or Seebeck coefficient.", "The values without an axis are for grains of all orientations side by side. In so low a symmetry the axes are the conductivity's principal ones, which are found anew at each doping and temperature.", "While one sign of carrier conducts, the coefficient depends on how the relaxation time changes with energy, and not on its length. The second set of values has scattering in proportion to the density of states, which in doped crystals missed measurements by more, nearly always falling short, and sometimes had the wrong sign.", "Doping only moves the Fermi level in the static crystal's bands, which is crude at 10²¹ per cm³. Phonon drag and polarons are left out, and whether the crystal can be so doped or so heated isn't calculated.", "The remaining notes are on the crystal's structure and ground state.", "The gap in r²SCAN is typically 20 to 30% too narrow, by our tests."], "caution": "Some of these results are doubtful; see the notes after them.", "values": {"net_doping_per_cm3": [1e+18, 1e+19, 1e+20, 1e+21], "seebeck_coefficient_microvolt_per_K": {"300 K": [729, 531, 332, 125], "600 K": [778, 579, 381, 182], "900 K": [815, 616, 418, 221]}, "seebeck_coefficient_with_scattering_by_density_of_states_microvolt_per_K": {"300 K": [730, 532, 333, 128], "600 K": [779, 580, 382, 183], "900 K": [815, 617, 418, 221]}, "seebeck_coefficient_by_axis_microvolt_per_K": {"best conducting": {"300 K": [726, 527, 328, 118], "600 K": [765, 567, 368, 167], "900 K": [795, 597, 398, 199]}, "second": {"300 K": [754, 556, 357, 158], "600 K": [798, 600, 401, 200], "900 K": [826, 628, 429, 230]}, "third": {"300 K": [710, 512, 313, 119], "600 K": [856, 658, 461, 282], "900 K": [917, 719, 521, 324]}}, "conductivity_over_relaxation_time_1e18_per_ohm_m_s": {"300 K": [0.0018, 0.018, 0.18, 1.5], "600 K": [0.0011, 0.01, 0.1, 0.91], "900 K": [0.00076, 0.0076, 0.076, 0.69]}, "conductivity_over_relaxation_time_by_axis_1e18_per_ohm_m_s": {"best conducting": {"300 K": [0.0043, 0.043, 0.42, 3.4], "600 K": [0.0023, 0.023, 0.23, 2.0], "900 K": [0.0016, 0.016, 0.16, 1.4]}, "second": {"300 K": [0.00086, 0.0086, 0.085, 0.77], "600 K": [0.00061, 0.0061, 0.061, 0.56], "900 K": [0.00048, 0.0048, 0.048, 0.45]}, "third": {"300 K": [0.0003, 0.003, 0.029, 0.21], "600 K": [0.00021, 0.0021, 0.021, 0.19], "900 K": [0.00024, 0.0024, 0.024, 0.24]}}, "fermi_level_below_the_valence_band_top_eV": {"300 K": [-0.18, -0.12, -0.06, 0.01], "600 K": [-0.4, -0.28, -0.16, -0.04], "900 K": [-0.64, -0.46, -0.28, -0.09]}, "conductivity_mass_in_electron_masses": {"300 K": [16, 16, 16, 19], "600 K": [27, 27, 27, 31], "900 K": [37, 37, 37, 41]}, "seebeck_mass_in_electron_masses": {"300 K": [6.2, 6.2, 6.1, 4.8], "600 K": [4.5, 4.5, 4.5, 4.1], "900 K": [4.0, 4.0, 4.0, 3.8]}, "highest_power_factor_over_relaxation_time_1e10_W_per_m_K2_s": {"300 K": 3.0, "600 K": 3.0, "900 K": 3.4}, "doping_at_that_power_factor_per_cm3": {"300 K": 4e+20, "600 K": 9e+20, "900 K": 1e+21}, "seebeck_coefficient_at_that_power_factor_microvolt_per_K": {"300 K": 200, "600 K": 195, "900 K": 221}, "gap_of_these_bands_eV": 7.12}, "structure": {"cell": {"a": 7.592, "b": 8.655, "c": 10.611, "alpha": 108.08, "beta": 104.58, "gamma": 102.47}, "sites": [["Ba", "1a", 0, 0, 0], ["Ba", "1f", 0.5, 0, 0.5], ["Ba", "2i", 0.1327, 0.221, 0.7287], ["Ba", "2i", 0.3492, 0.7695, 0.7707], ["P", "2i", 0.1626, 0.5413, 0.366], ["P", "2i", 0.1741, 0.2047, 0.3641], ["P", "2i", 0.3418, 0.8191, 0.1453], ["P", "2i", 0.3481, 0.4802, 0.1355], ["O", "2i", 0.0314, 0.8847, 0.7408], ["O", "2i", 0.0383, 0.5155, 0.7338], ["O", "2i", 0.1925, 0.4091, 0.439], ["O", "2i", 0.2021, 0.8363, 0.224], ["O", "2i", 0.2051, 0.1439, 0.4851], ["O", "2i", 0.2153, 0.3074, 0.0318], ["O", "2i", 0.2303, 0.715, 0.483], ["O", "2i", 0.3011, 0.6136, 0.0688], ["O", "2i", 0.3112, 0.5418, 0.283], ["O", "2i", 0.3114, 0.8841, 0.0267], ["O", "2i", 0.3245, 0.2027, 0.2947], ["O", "2i", 0.4421, 0.4983, 0.8221], ["O", "2i", 0.4489, 0.1035, 0.7558]], "relaxed_in": "r²SCAN", "starting_structure": "a measured one from the Crystallography Open Database"}, "ground_state": {"method": "r²SCAN", "program": "dft", "energy_above_hull_meV_per_atom": 1, "magnetic_order": "none"}, "notes_on_the_results": {"notes": ["The holes are so heavy that they may hop rather than move in bands, which the calculation assumes.", "The bands are r²SCAN's, corrected by a fit to HSE06's own levels at 36 k-points. Near the edges the fit misses a point that is left out of it by about 1 meV, on average.", "The bands have a gap of 7.12 eV, against a gap of 6.02 eV in r²SCAN with spin–orbit coupling.", "Within 0.3 eV of their top, the valence bands have maxima at Γ (one valley), at the zone-boundary point k = (0.5, 0, −0.5) (one valley, 0.06 eV lower), at the zone-boundary point k = (0.5, 0, 0) (one valley, 0.14 eV lower), at the zone-boundary point k = (0.5, 0, 0) (one valley, 0.20 eV lower) and further off at other points. Here k is in the reciprocal axes of the conventional cell. Valleys with a barrier of under 15 meV between them count as one. Where two bands cross, the interpolation can make the crossing look like a valley.", "The sums count the calculated bands' states within 1.2 eV of the band edges, with BoltzTraP2's limit on the Fermi function's argument (fd._FD_XMAX) set to 60. For the second set, our script finds the mean squared velocity at each energy in bins of 0.005 meV, on up to eight randomly shifted k-meshes.", "BoltzTraP2 interpolated the bands from 450 k-points that symmetry leaves distinct, and misses further points near the edges by about 1 meV. The crystal's lattice planes lie up to 9.5 Å apart, so each k-point near a band edge was put on a line of 16 across the zone, at right angles to those planes. As a check, the sums were repeated with lines of half as many, and with a Fourier series that is smoother from one line to the next, each time with other random shifts. That changes the given tables of Seebeck coefficients and conductivities by 3% or less, with a coefficient's size taken as at least 86 μV/K and at most 500.", "The highest power factor is sought among the dopings of 10¹⁷ to 10²¹ per cm³ that give the coefficient the carriers' own sign, and leave the Fermi level within 0.5 eV of the gap. At 900 K it is still rising at one of those limits."]}, "run_times": {"this_property": ["r²SCAN+SOC single point with band energies, 6 runs (40 atoms, 18 k-points): from 32 s (bands at 8 k-points) to 95 s (bands at 46 k-points) on 16 vCPUs, summing to 6.3 min.", "Gaussian-process model of a hybrid's correction to the bands, 3 runs: 1 to 2 s each on 4 vCPUs (AMD EPYC), summing to 5 s.", "HSE06+SOC single point with band energies, 5 runs (40 atoms, 8 k-points, bands at 6 k-points, light settings): 1.9 to 3.2 min each on 32 vCPUs (AMD EPYC), summing to 12 min.", "r²SCAN+SOC single point with band energies, 6 runs (40 atoms, 18 k-points, bands at 55 k-points): 2.7 to 7.7 min each on 16 vCPUs (Intel Xeon), summing to 26 min.", "BoltzTraP2, band interpolation and Boltzmann transport, 3 runs (40 atoms, 24 bands): from 32 s to 33 s (both of those: 450 irreducible k-points) on 4 vCPUs (AMD EPYC), summing to 97 s.", "BoltzTraP2, band interpolation and search for valleys (40 atoms, 24 bands, 126 irreducible k-points): 5 s on 4 vCPUs (AMD EPYC).", "Together these used 15 vCPU-hours."]}}